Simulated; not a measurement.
{"formula": "CrZrSe3", "space_group": "R-3", "property": "electric field gradients and quadrupole couplings", "method": {"name": "r²SCAN", "program": "dft", "known_error": "In our tests on 74 crystals, none a known magnet or with a U, 83 quadrupole couplings lay typically 10% from the measured ones, but small ones can be far off, and in four salts with nearly degenerate d orbitals Fe's Mössbauer splittings were mostly 1.6 to 3 times too large."}, "notes": ["The gradients are for atoms at rest. Vzz is the tensor's principal value of largest size. A coupling is the size of eQVzz/h, for the isotope's tabulated quadrupole moment Q (Stone, IAEA, INDC(NDS)-0833, 2021).", "The gradients are those of the magnetic state, whose order, uneven filling of the orbitals or slight distortion can give a site a gradient or an asymmetry that the structure's symmetry forbids. Where it makes a site's atoms differ, the largest is given. An NQR line leaves out the hyperfine field of that order, which would split it.", "The remaining notes are on the crystal's structure and ground state.", "Without a U, r²SCAN can turn an insulating sulfide or selenide with moments into a metal, as r²SCAN did GaV₄S₈ in our tests, though most such metals had no gap in HSE06 either.", "r²SCAN can give a metal moments that are too large, or that the real one lacks, and can choose the wrong order.", "r²SCAN puts the magnetic metals Cr, Fe and Co too low in energy beside many of their compounds, so this crystal's energy above the hull may be too high."], "caution": "Some of these results are doubtful; see the notes after them.", "structure": {"cell": {"a": 6.553, "c": 18.258}, "sites": [["Cr", "6c", 0, 0, 0.1599], ["Zr", "6c", 0, 0, 0.341], ["Se", "18f", 0.0109, 0.3504, 0.4201]], "relaxed_in": "r²SCAN", "starting_structure": "a calculated one from the Alexandria database"}, "values": {"sites": {"Cr": {"Vzz_1e21_V_per_m2": -0.02}, "Zr": {"Vzz_1e21_V_per_m2": -1.0, "asymmetry": 0.0, "isotope": "91Zr", "quadrupole_coupling_size_MHz": 4.27, "highest_NQR_line_MHz": 1.28}, "Se": {"Vzz_1e21_V_per_m2": -10.2, "asymmetry": 0.1}}}, "ground_state": {"method": "r²SCAN", "program": "dft", "energy_above_hull_meV_per_atom": 57, "magnetic_order": "ferromagnetic"}, "notes_on_the_results": {"notes": ["By Löwdin's projections, Cr's d orbitals hold 4.74 electrons, and dxy + dx²−y² − (dxz + dyz)/2 − dz² is 0.00, with z along the axis of Vzz. These counts move charge from anions to cations, so they compare only between sites with like neighbours, and to about 0.03 electron. A positive imbalance makes Vzz more positive, but uneven p orbitals, which aren't counted, often outweigh it.", "At Zr and Se, a coarser mesh of k-points may change the gradient by up to a quarter, or by 0.04 × 10²¹ V/m² where it is small.", "At Cr the asymmetry comes out as 0.00, with Vzz along c, and 53Cr's coupling and highest NQR line as 0.087 and 0.043 MHz. Only Vzz is given as a value, and it shows only that the gradient is near zero, since in a metal so small a one may be mostly the k-mesh's noise.", "The remaining notes are on the crystal's structure and ground state.", "The Cr ions lie on a symmetry axis and, by a rough count from the net moment, may have their d level partly filled, and no run started from a Jahn–Teller distortion that alternates from ion to ion. So r²SCAN could have missed a gap that needs such a distortion, or an order of the orbitals or charges."]}, "run_times": {"this_property": ["r²SCAN single point with electric field gradients, 2 runs (10 atoms, spin-polarised): 48 s (10×10×10 k-mesh) and 1.7 min (2,000 k-points) on 16 vCPUs (AMD EPYC).", "r²SCAN single point (10 atoms, 432 k-points, spin-polarised): 34 s on 16 vCPUs (AMD EPYC).", "Together these used 49 vCPU-minutes."]}}